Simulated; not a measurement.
{"formula": "NaErS2", "space_group": "R-3m", "property": "point defect", "of": {"defect": "Zr on Er's site"}, "method": {"name": "DD-RSH-CAM supercell at one k-point, with the atoms held where r²SCAN left them after a search in PBEsol, and corrected for its size", "program": "VASP 6.6.1, with our DFT code for the band gap and the permittivities, and pydefect 0.10.1 for the correction", "known_error": "Seventeen donors' levels were 0.19 eV from measured ones on average, but the six deeper than 0.1 eV were 0.4 off and the worst 1.7."}, "notes": ["Charges from +1 to −3 were calculated, in a supercell of 48 atoms whose images lie 10.5 Å apart. There, at one mean-value k-point, away from Γ, VASP relaxed 18 defect structures with PBEsol, and then, with r²SCAN, the best at each charge that the defect held. A relaxation stops, often at its first step in the second functional, once it is predicted to gain under 4 meV more in the first or 8 meV in the second, and that gain is counted. One that runs out of steps may have up to 50 meV left. The size correction (after Kumagai and Oba) uses a static permittivity of 8.4 to 14.3 by axis.", "Where Zr has a partly filled d or f shell, its levels are less sure, since its structures and spins come from semilocal functionals, and a hybrid too can misplace such a shell.", "Each charge's spin was chosen at a k-point that splits degenerate levels, and in PBEsol unless another came close there, so a higher one may be the true one. Only the nearest neighbours are listed, so longer bonds may be left out.", "The remaining notes are on the crystal's structure and ground state.", "Er is calculated as trivalent, with its 4f electrons held in the core, so their moment and levels are left out. Its PAW file is pslibrary's, regenerated with an added f projector that was set by agreement with VASP.", "The gap in r²SCAN is usually too narrow, but the 4f levels that are left out, above all Pr's and Tb's, can really lie inside a wide gap, and make the real one narrower still."], "caution": "Some of these results are doubtful; see the notes after them.", "values": {"host_band_gap_eV": 3.93, "stable_charges": [1, 0, -1], "further_charges_may_be_stable": true, "transition_levels": [{"charges": "+1/0", "above_valence_band_eV": 3.08, "below_conduction_band_eV": 0.85}, {"charges": "0/-1", "above_valence_band_eV": 3.73, "below_conduction_band_eV": 0.2}]}, "structure": {"cell": {"a": 3.931, "c": 19.821}, "sites": [["Na", "3a", 0, 0, 0], ["Er", "3b", 0, 0, 0.5], ["S", "6c", 0, 0, 0.2421]], "relaxed_in": "r²SCAN", "starting_structure": "a measured one from the Crystallography Open Database"}, "ground_state": {"method": "r²SCAN", "program": "our DFT code", "energy_above_hull_meV_per_atom": 0, "magnetic_order_without_4f_moments": "none"}, "notes_on_the_results": {"notes": ["VASP then ran DD-RSH-CAM on four of the defect's structures and on the perfect cell, with the atoms held. Those are the states that were stable in r²SCAN or might become so, with any other spin that lay lowest in PBEsol but that neither of the two could hold, and the hybrid hasn't tested any other charge. The valence-band top is the perfect cell's highest level, moved by r²SCAN's step from its k-point to the true top, and the gap of 3.9 eV is DD-RSH-CAM's by our DFT code. The 4f electrons of Er are held in the core, so any band edge, level or trapping that they would bring is left out. DD-RSH-CAM's share of exact exchange falls from 100% at short range to 21% at long range, which is the inverse of the crystal's electronic permittivity, and is half way between at 0.4 Å.", "As the Fermi level rises through the gap, the defect's charge goes from +1 to 0, then −1. (+1/0) lies 3.08 eV above the valence-band top and 0.85 eV below the conduction-band bottom. (0/−1) lies 3.73 eV above the valence-band top and 0.20 eV below the conduction-band bottom.", "Counting from the valence-band top, the study from r²SCAN's energies, in HSE06's gap of 3.3 eV, has (+1/0) at 2.38 eV. That puts (+1/0) 0.87 eV below HSE06's conduction-band bottom. That study's energy at a charge of 0 isn't plain r²SCAN's, whose self-interaction tends to spread a carrier. The trapped electron's energy is taken from its orbital, as calculated in the same structure without that carrier.", "At a charge of +1, it has 6 S at 2.60 Å, where Er had 6 S at 2.72 Å. At a charge of 0, with one unpaired electron and 84% of the atoms' spin on one Zr, it has 6 S at 2.63 to 2.68 Å, where Er had 6 S at 2.72 Å. At a charge of −1, with two unpaired electrons and 69% of the atoms' spin on one Zr, it has 6 S at 2.69 to 2.72 Å, where Er had 6 S at 2.72 Å.", "With self-interaction taken out, the study in r²SCAN traps an electron 0.87 eV from the conduction-band bottom, at a charge of 0. Methods can differ by half an eV or more on such a carrier, even on one structure.", "No starting structure put a second electron into the first one's distortion, so a state with two may lie lower than any here, which would deepen its level or add one.", "The remaining notes are on the crystal's structure and ground state.", "Learned potentials relaxed some other structures of this formula and put them higher, and DFT didn't calculate them, so one may still be lower."]}, "run_times": {"this_property": ["Our DFT code, r²SCAN DFPT permittivity and Born charges with their ground state (4 atoms, 108 k-points, 256-point k-mesh for the field's response in a reduced basis, 400-point k-mesh for the sum of the electric susceptibility): 55 s on 4 vCPUs (AMD EPYC).", "Our DFT code, RPA@r²SCAN dielectric matrix at one q-point with its ground state (4 atoms, 4 k-points, 794 empty bands, 150 eV screening cutoff): 9 s on 4 vCPUs (Intel Xeon).", "Our DFT code, DD-RSH-CAM single point (4 atoms, 108 k-points): 23 s on 16 vCPUs (Intel Xeon).", "Our DFT code, DD-RSH-CAM's screened stand-in single point with band energies (4 atoms, 108 k-points, bands at 1 k-point): 23 s on 16 vCPUs (Intel Xeon).", "Our DFT code, r²SCAN single point (4 atoms, 108 k-points): 6 s on 4 vCPUs (Intel Xeon).", "Our DFT code, HSE06 single point with band energies (4 atoms, 108 k-points, bands at 1 k-point): 15 s on 16 vCPUs (Intel Xeon).", "Our DFT code, r²SCAN single point with band energies (4 atoms, 256 k-points, bands at 4 k-points): 7 s on 4 vCPUs (Intel Xeon).", "Our DFT code, r²SCAN DFPT Γ-point phonons, permittivity and Born charges with their ground state (4 atoms, 108 k-points, 256-point k-mesh for the field's response in a reduced basis, 400-point k-mesh for the sum of the electric susceptibility): 86 s on 4 vCPUs (AMD EPYC).", "pydefect, finite-size charge corrections, 27 runs: 2 to 4 s each on 4 vCPUs, summing to 63 s.", "Its runs, timed or not, include those on the perfect crystal, and the semilocal search for the defect's structures."]}}